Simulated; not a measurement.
{"formula": "MgCN2", "space_group": "R-3m", "property": "point defect", "of": {"defect": "V on Mg's site"}, "method": {"name": "r²SCAN supercell at one k-point, searched from several starting structures in PBEsol, relaxed in VASP, given its energies by single points in our DFT code, corrected for its size, and set against HSE06's band edges", "program": "VASP 6.6.1 for the supercells' structures, with our DFT code for their energies, our DFT code for the band edges and the permittivity, and pydefect 0.10.1 for the correction", "known_error": "Twenty-nine levels of Ti to Cu, nearly all in tetrahedral semiconductors, were 0.2 eV from measured ones on average, but both in gaps of over 3.5 eV were 0.8 too high; formation energies were 0.5 eV off for Schottky and Frenkel pairs, nearly all in halides, and a like calculation of neutral oxygen vacancies was 0.8 eV off. All those tests but the oxygen vacancies' had VASP's energies for the supercells, and not our DFT code's. The cells weren't relaxed again in our DFT code, which would usually change the energies only slightly. A capture's relaxation and emission peak are more sensitive to that."}, "notes": ["Charges from +3 to −3 were calculated, in a supercell of 60 atoms whose images lie 9.5 Å apart. There, at one mean-value k-point, away from Γ, VASP relaxed 35 defect structures with PBEsol, and then, with r²SCAN, the best at each charge that the defect held. A relaxation stops, often at its first step in the second functional, once it is predicted to gain under 4 meV more in the first or 8 meV in the second, and that gain is counted. One that runs out of steps may have up to 50 meV left. The size correction (after Kumagai and Oba) uses a static permittivity of 6.1 to 12.1 by axis.", "Where V has a partly filled d or f shell, its levels are less sure, since r²SCAN misplaces such a shell.", "The remaining notes are on the crystal's structure and ground state.", "The gap in r²SCAN is typically 20 to 30% too narrow, by our tests."], "caution": "The crystal's structure or ground state is in some doubt; see the notes after the results.", "structure": {"cell": {"a": 3.264, "c": 14.125}, "sites": [["Mg", "3a", 0, 0, 0], ["C", "3b", 0, 0, 0.5], ["N", "6c", 0, 0, 0.4134]], "relaxed_in": "r²SCAN", "starting_structure": "a calculated one from the Materials Project"}, "values": {"host_band_gap_eV": 5.08, "stable_charges": [2, 1, 0, -3], "transition_levels": [{"charges": "+2/+1", "above_valence_band_eV": 0.4, "below_conduction_band_eV": 4.68}, {"charges": "+1/0", "above_valence_band_eV": 1.97, "below_conduction_band_eV": 3.11}, {"charges": "0/-3", "above_valence_band_eV": 4.45, "below_conduction_band_eV": 0.64}], "formation_energy_with_fermi_level_at_valence_band_top_eV": {"+3": 0.6, "+2": -0.08, "+1": 0.32, "0": 2.29, "-1": 7.67, "-2": 11.7, "-3": 15.63}, "formation_energy_with_fermi_level_in_mid_gap_eV": 2.29, "growth_for_these_energies": {"favours_the_defect": "most", "chemical_potentials_from_elements_at_0_K_eV": {"V": -1.96, "Mg": -0.95}, "in_equilibrium_with": ["elemental C", "N₂ gas at 1000 K and 1 bar", "solid Mg₂VN₃ from the Materials Project"]}, "unpaired_electrons": {"+2": 1, "+1": 2, "0": 3, "-3": 0}, "capture_of_a_carrier": {"charge_before": 1, "captures": "electron", "zero_phonon_line_eV": 3.11, "relaxation_energy_eV": 0.76, "mean_phonon_energy_meV": 98, "huang_rhys_factor": 7.7, "classical_barrier_to_nonradiative_capture_eV": 1.83, "emission_peak_if_radiative_eV": 2.36, "emission_width_at_300_K_eV": 0.66}}, "ground_state": {"method": "r²SCAN", "program": "our DFT code", "energy_above_hull_meV_per_atom": 0, "magnetic_order": "none"}, "notes_on_the_results": {"notes": ["Aligned by the mean electrostatic potential, HSE06's valence-band top lies 0.53 eV below r²SCAN's, and its conduction-band bottom 0.26 eV above r²SCAN's, whose gap is 4.29 eV with the supercell's settings. Unless it is said below, a deep level stays put while those edges move, so its depth changes by that edge's shift.", "The formation energies and levels are from single points in our DFT code with r²SCAN, at the same k-point, on the structures that VASP relaxed: the perfect cell's and the defect's at charges of +3, +2, +1, 0, −1, −2 and −3. The elements' energies are our DFT code's too, as the chemical potentials are. The structures, the spins, the orbitals that decide which states count and the relaxation that follows a capture are VASP's. So are r²SCAN's own gap and band edges above, and the energy by which the perfect crystal traps a carrier, which therefore compares only roughly with the energies here.", "The level (0/−3) takes more than one electron at once (negative U), and there the charge −1 lies 0.93 eV higher and −2 lies 0.52 eV higher.", "At a charge of +2, with one unpaired electron and 81% of the atoms' spin on one V, it has 6 N at 2.06 Å, where Mg had 6 N at 2.20 Å. At a charge of +1, with two unpaired electrons and 94% of the atoms' spin on one V, it has 6 N at 2.12 Å, where Mg had 6 N at 2.20 Å. At a charge of 0, with three unpaired electrons and 96% of the atoms' spin on one V, it has 6 N at 2.21 Å, where Mg had 6 N at 2.20 Å. At a charge of −3, it has 3 C at 1.95 Å and 3 N at 1.98 Å, where Mg had 6 N at 2.20 Å, and lies 1.1 Å off the site.", "At a charge of +1 the defect can capture an electron from the conduction-band bottom, which frees 3.11 eV. The atoms then move, by 1.1 amu^½ Å in mass-weighted distance, and give 0.76 eV to phonons, so the emission peaks at 2.36 eV. Of that relaxation, 0.41 eV is the correction for the cell's size, mostly for the ions' polarisation beyond it. The motion and its forces are only those within the cell. By the forces that set off that motion, the phonons' mean energy is 98 meV, and so the Huang–Rhys factor is 7.7. That makes the band 0.64 eV wide at half its height in the cold, and 0.66 eV at 300 K. The two states' parabolas cross 1.8 eV up, which is the classical barrier to capture without light. Any error in HSE06's gap passes into these energies. Stiff modes rule the phonons' mean energy, so the Huang–Rhys factor is a lower bound. This isn't the light of a transition within V's own d or f shells, which wasn't calculated. The electron is taken from its band's edge, though by this method it first traps itself in this crystal, by 0.82 eV, which would lower the zero-phonon line by as much. In our tests in GaN, this method's emission peaks were 0.15 to 0.9 eV too low.", "N₂ is taken as no richer than at 1000 K and 1 bar, and all else is at 0 K. With the Fermi level less than 0.04 eV above the valence-band top its energy is below zero, so it would form until it had pushed the Fermi level back.", "At a charge of +3, where it isn't stable, the last carriers may be the band's own, which only so small a cell holds near the defect. The size correction reaches 2.3 eV, so the energy at a charge of +3 and −3 is less sure. The level (+2/+1) lies inside r²SCAN's own valence band, and would leave the gap if it moved with that edge to HSE06's. By this method, the last electron at a charge of −3 is bound hardly more deeply, if at all, than one that traps itself in the perfect crystal, which gains 0.82 eV with its self-interaction avoided. So it may belong or pass to the host, and that charge may not be stable. Only the nearest neighbours are listed, so longer bonds may be left out. HSE06 often makes so wide a gap too narrow, by a few tenths of an eV or, in the widest, by over 2 eV, so levels may lie further from one edge or both than is given, and one just inside the true gap may be missed. The edges' error also passes into the formation energies of charged states, and of those with a shallow or localised carrier.", "The remaining notes are on the crystal's structure and ground state.", "Learned potentials relaxed some other structures of this formula and put them higher, and DFT didn't calculate them, so one may still be lower."]}, "run_times": {"this_property": ["Our DFT code, r²SCAN single point, 9 runs: from 2 s (4 atoms, 196 k-points) to 1.8 min (60 atoms, 1 k-point, spin-polarised, charged cell) on 4 vCPUs, summing to 7.2 min.", "Our DFT code, HSE06 single point with band energies (4 atoms, 108 k-points, bands at 3 k-points): 5 s on 16 vCPUs (AMD EPYC).", "Our DFT code, r²SCAN single point with band energies (4 atoms, 392 k-points, bands at 4 k-points): 2 s on 4 vCPUs (AMD EPYC).", "Our DFT code, r²SCAN DFPT Γ-point phonons, permittivity and Born charges with their ground state (4 atoms, 196 k-points, 196-point k-mesh for the density and further k-points of its own for the field's response): 5 s on 4 vCPUs (AMD EPYC).", "pydefect, finite-size charge corrections, 39 runs: 1 to 3 s each on 4 vCPUs, summing to 77 s.", "Its runs, timed or not, include those on the perfect crystal, and any on an element, but not those behind its hull of competing phases."]}}